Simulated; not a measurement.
{"formula": "SrMg4Sn2", "space_group": "P4_2/mnm", "property": "dilute substitutional solute", "of": {"solute": "Si"}, "method": {"name": "r²SCAN supercell, relaxed in a fixed cell and corrected for its strain", "program": "dft", "known_error": "In pure non-magnetic metals, plain r²SCAN missed 22 measured heats of solution by 0.13 eV on average and up to 0.5, 32 changes of volume by 0.6 Å³ and up to 3.8, with transition metals' the worst, and 18 bindings with a vacancy by 0.07 eV and up to 0.2, and all three heats at saturation were 0.3 to 0.7 eV too high; no compound was checked."}, "notes": ["One atom of Si took the place of one of Sn or Mg or Sr in a supercell of 56 atoms that repeats every 12.6 Å, and the atoms were relaxed in the fixed cell. Each of three unlike sites was calculated.", "The values leave out spin–orbit coupling."], "caution": "Some of these results are doubtful; see the notes after them.", "values": {"replaces": "Sn", "heat_of_solution_from_its_element_eV": -0.26, "chemical_potential_of_the_replaced_atom_for_that_heat_from_its_element_eV": -0.78, "heat_of_solution_at_saturation_eV": 0.35, "change_of_volume_Å3_per_solute_atom": -13.2}, "structure": {"cell": {"a": 8.939, "c": 4.61}, "sites": [["Sr", "2a", 0, 0, 0], ["Mg", "8i", 0.1566, 0.5888, 0], ["Sn", "4f", 0.2862, 0.2862, 0]], "relaxed_in": "r²SCAN", "starting_structure": "a calculated one from the Alexandria database"}, "ground_state": {"method": "r²SCAN", "program": "dft", "energy_above_hull_meV_per_atom": 17, "magnetic_order": "none"}, "notes_on_the_results": {"notes": ["Its heat of solution on Sn is −0.26 eV, counted from Si (space group Fd-3m), so dissolving it gives off heat. That is for the growth of the host that favours the solute most, with a chemical potential, counted from the element at 0 K, of −0.78 eV for Sn, in equilibrium with elemental Mg and solid Mg₂Sn from the Materials Project. The heat would be 1.05 eV on Mg and 2.93 eV on Sr, in the growth that favours each. At saturation the heat on Sn is 0.35 eV, with chemical potentials, counted from the elements at 0 K, of −0.61 eV for Si and −0.78 eV for Sn, in equilibrium with solid Mg₂Sn from the Materials Project and solid Mg₂Si from the Materials Project. The higher the heat at saturation, the less dissolves.", "With the Si on Sn, relaxing moves the nearest atoms: 6 Mg by 0.13 Å inwards. The Si ends 0.06 Å off the site, and as nearest neighbours has 6 Mg at 2.80 to 2.83 Å. By the cell's stress and the host's bulk modulus, each atom of Si would shrink the crystal by 13.2 Å³, or 50% of a mean atom's volume. For the fixed cell's strain, 0.01 eV has been taken off its energy there. This state has no moments, and no run started with one on the solute.", "On Mg the Si would change the volume by −7.5 Å³, and has 3 Sn at 2.80 to 3.12 Å and 6 Mg at 2.86 to 3.51 Å. On Sr it would change the volume by −3.9 Å³, ends 1.21 Å off the site, and has 2 Mg at 2.93 Å and 3 Sn at 2.95 to 3.05 Å.", "No site between the atoms was calculated. Each cell was relaxed again after the Si had been pushed 0.3 Å off its place, so that no symmetry could hold it. That lowered the cell's energy by 0.57 eV for the lone Si on Sr, and the results above are for that form. A lower form may still have been missed. Zero-point motion and the entropy of vibrations are left out."]}, "run_times": {"this_property": ["Choice of a supercell: 2 s on 16 vCPUs (AMD EPYC).", "r²SCAN single point (14 atoms, 500 k-points): 34 s on 4 vCPUs (AMD EPYC 9R45).", "r²SCAN single point, 6 runs: from 25 s (14 atoms, 500 k-points) to 7.7 min (56 atoms, 5×5×5 k-mesh) on 16 vCPUs (Intel Xeon), summing to 16 min.", "r²SCAN relaxation in a fixed cell, 10 runs (56 atoms, 16 k-points): from 23 s (4 steps) to 4.8 min (7 steps) on 16 vCPUs, summing to 15 min.", "Together these used 8.3 vCPU-hours.", "Its runs, timed or not, include those on the perfect crystal, but not any shared ones behind its elements' energies and its competing phases."]}}